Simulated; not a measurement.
{"formula": "Ba3Pt2Sb3", "space_group": "Cmcm", "property": "plasma frequency and Fermi velocity", "method": {"name": "r²SCAN+rVV10", "program": "The DFT code and BoltzTraP2 26.3.1", "known_error": "In our tests on 28 metals, its plasma frequencies missed the measured ones by 13% in the median and were mostly too high, most of all in the magnets Fe and FeSn, at 1.7 and 2.6 times the measured."}, "notes": ["BoltzTraP2 interpolated the bands from 574 irreducible k-points. The sums over the Fermi surface are at 300 K, without spin–orbit coupling. The plasma frequency is Drude's, unscreened. All electrons are taken to have one mean free path λ, which isn't calculated. Correlations that make electrons heavier are left out."], "values": {"plasma_frequency_eV": 1.94, "rms_fermi_velocity_1e5_m_per_s": 4.47, "resistivity_times_mean_free_path_1e-16_ohm_m2": 63.4, "lowest_plasma_frequency_eV": 0.46, "highest_plasma_frequency_eV": 3.11, "resistivity_times_mean_free_path_along_best_axis_1e-16_ohm_m2": 26.2, "resistivity_times_mean_free_path_along_worst_axis_1e-16_ohm_m2": 802}, "structure": {"cell": {"a": 4.552, "b": 12.467, "c": 17.582}, "sites": [["Ba", "4c", 0, 0.0578, 0.25], ["Ba", "8f", 0, 0.3544, 0.0943], ["Pt", "8f", 0, 0.3572, 0.6259], ["Sb", "4c", 0, 0.7688, 0.25], ["Sb", "8f", 0, 0.0857, 0.0559]], "relaxed_in": "r²SCAN+rVV10", "starting_structure": "a calculated one from the Alexandria database"}, "ground_state": {"method": "r²SCAN+rVV10", "program": "dft", "energy_above_hull_meV_per_atom": 26, "magnetic_order": "none"}, "notes_on_the_results": {"notes": ["The plasma frequency is 3.11 eV along a, 1.17 along c and 0.46 along b, with a root mean square of 1.94. On their own k-mesh, these sums have 0.22 states per eV and atom at the Fermi level.", "The resistivity times λ is 26.2 × 10⁻¹⁶ Ω m² along a, 127 along c and 802 along b, with a harmonic mean of 63.4."]}, "run_times": {"this_property": ["r²SCAN+rVV10 single point with band energies, 7 runs (16 atoms, 120 k-points): from 18 s (bands at 42 k-points) to 63 s (bands at 574 k-points) on 16 vCPUs (AMD EPYC), summing to 5.1 min.", "BoltzTraP2, band interpolation and Boltzmann transport, 4 runs (16 atoms, 6 bands): from 2 s (220 irreducible k-points) to 3 s (574 irreducible k-points) on 4 vCPUs (AMD EPYC), summing to 11 s.", "Together these used 82 vCPU-minutes."]}}